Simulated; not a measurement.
{"material": "amorphous C₇₂H₂₈ at 1.732 g/cm³", "family": "covalent amorphous films", "design": {"base": "C", "second": "H", "second_percent": 28, "third": null, "third_percent": 0, "fourth": null, "fourth_percent": 0, "packing": 61}, "nominal_atomic_percent": {"C": 72.0, "H": 28.0}, "method": "One cell of this glass, which learned potentials quenched from the melt and DFT then relaxed. One cell's values scatter about the glass's. Springs hindered gas molecules from forming while it was hot, and where there is Si they also hinder any O from bonding to C or H. The density is an input. So fast a quench leaves far more dangling bonds than a real film has, and the composition may really crystallise or unmix. VASP then calculated the cells in r²SCAN+rVV10 at one k-point, without spin. A cell counts as relaxed if no force is over 0.15 eV/Å. A learned potential proposes how the ions follow a strain or a field, and directions in which it slides are pinned. That can leave one cell's modulus a fifth too high. The moduli are Voigt's averages, an upper bound. Neighbours are counted within 0.4 Å of the sum of their covalent radii but not across four-membered rings, and their means are over the atoms other than hydrogen. The mean bond length averages each kind of bond's median, and leaves out bonds to hydrogen. The formation energy is from the elements' crystals and molecules, whose runs had their own cutoff and k-meshes, with no correction. The electrons' responses are plain r²SCAN's. The spectrum is of independent electrons on a finer mesh, with the empty bands raised by HSE06's shift. The index is at 633 nm, from ε∞ in a finite field, with that spectrum's dispersion. A defect's absorption can pull a cell's index below √ε∞.", "check_against_measurements": {"summary": "Against measurements on deposited films, at their measured densities, this method's mean error, and its root-mean-square error in a change, were: Young's modulus 15% high and 31% (9 cases, and 4 with no value); index 31% high and 76% (10 cases, and 7 with no value); dielectric constant κ 4% low and 23% (13 cases, and 1 with no value). Over amorphous materials of all sorts, they were 1% high and 2% for 50 bond lengths, and 1% high and 13% for 53 coordination numbers. The index did no better than predicting no change. No formation energy or thermal conductivity was compared.", "properties": {"Young's modulus": {"bar": "missed, with an error in a change of 31%, against a bar of 22% and 143% for predicting no change", "least_change_taken_as_resolved": "37%"}, "dielectric constant κ": {"bar": "missed, with an error in a change of 23%, against a bar of 15% and 40% for predicting no change", "least_change_taken_as_resolved": "27%"}, "mean bond length": {"bar": "missed, with an error in a change of 2.7% among films, against a bar of 2% and 22% for predicting no change", "least_change_taken_as_resolved": "4%"}, "mean coordination number": {"bar": "missed, with an error in a change of 13% (15% among films), against a bar of 10% and 69% for predicting no change", "least_change_taken_as_resolved": "17%"}}, "failed": {"refractive index": "an error in a change of 76%, against a bar of 3.5% and 18% for predicting no change"}}, "atoms_in_the_cell": {"C": 87, "H": 34}, "density_g_per_cm3": 1.732, "youngs_modulus_gpa": 113.271, "mean_coordination": 3.149, "mean_bond_length_angstrom": 1.463, "formation_energy_ev_per_atom": 0.333, "pressure_gpa": 1.659, "bulk_modulus_gpa": 86.024, "shear_modulus_gpa": 44.228, "hse06_gap_between_levels_at_gamma_ev": 0.3, "failures": ["It gave no response to a field. Its gap in r²SCAN is under 0.25 eV, which is too narrow for a finite field."], "structure_from_the_learned_potential": {"cubic_cell_side_angstrom": 10.114, "positions_angstrom": {"C": [[4.085, 4.173, 9.305], [8.822, 6.025, 9.738], [5.31, 1.668, 7.724], [6.467, 2.222, 9.897], [2.956, 5.982, 2.628], [2.506, 8.196, 9.126], [3.771, 6.648, 0.344], [2.93, 0.395, 4.776], [4.22, 1.292, 9.875], [4.886, 9.505, 3.403], [4.205, 1.443, 1.181], [7.991, 9.711, 8.892], [9.164, 3.641, 3.62], [9.791, 2.587, 9.642], [5.172, 1.23, 5.125], [0.566, 10.03, 3.9], [5.386, 1.567, 9.195], [6.224, 6.234, 9.995], [0.726, 1.472, 5.791], [6.181, 1.701, 4.597], [5.574, 8.476, 3.974], [9.998, 6.738, 9.569], [8.957, 1.747, 6.881], [2.111, 2.089, 0.331], [4.854, 7.769, 8.547], [10.041, 4.653, 1.154], [5.551, 1.257, 1.789], [7.407, 1.946, 4.069], [0.12, 2.942, 2.846], [1.454, 0.555, 4.805], [0.832, 2.643, 0.427], [5.24, 5.527, 1.94], [8.721, 9.111, 7.74], [6.314, 5.468, 1.019], [3.492, 9.912, 3.655], [2.436, 7.12, 10.019], [6.8, 3.681, 8.038], [7.72, 7.684, 4.328], [5.416, 5.173, 3.392], [2.917, 1.628, 9.296], [6.491, 2.244, 1.188], [7.257, 3.248, 1.929], [8.805, 4.729, 0.371], [7.164, 4.847, 7.288], [1.133, 6.516, 0.184], [0.705, 9.06, 2.865], [9.378, 2.015, 5.453], [7.319, 6.096, 7.734], [3.964, 0.955, 5.753], [7.567, 4.669, 1.392], [5.896, 0.127, 2.519], [0.617, 3.87, 5.663], [0.356, 3.346, 1.615], [4.291, 3.946, 8.017], [8.283, 8.125, 6.951], [7.492, 6.505, 9.174], [3.125, 4.025, 7.141], [3.977, 1.272, 7.122], [2.868, 1.773, 7.914], [3.414, 6.395, 3.927], [8.641, 9.795, 2.637], [7.359, 3.105, 9.13], [0.936, 5.594, 1.228], [4.805, 7.703, 6.203], [6.95, 8.523, 3.586], [4.976, 6.895, 9.663], [1.671, 5.659, 2.444], [2.335, 2.936, 7.125], [9.622, 8.938, 2.134], [8.72, 3.438, 9.662], [7.803, 2.994, 3.189], [5.493, 3.203, 7.47], [9.254, 0.329, 3.759], [7.049, 7.29, 6.85], [3.988, 6.015, 1.581], [10.107, 0.804, 6.956], [1.296, 2.816, 6.155], [9.411, 3.491, 5.1], [10.02, 9.636, 7.286], [5.435, 7.312, 4.944], [7.183, 9.602, 2.685], [5.616, 7.733, 7.275], [2.968, 1.968, 1.504], [4.708, 6.229, 4.203], [3.665, 8.515, 8.466], [8.632, 1.259, 4.494], [6.882, 6.953, 5.315]], "H": [[9.956, 7.584, 8.901], [9.747, 1.699, 9.039], [9.018, 7.773, 6.238], [8.631, 4.011, 5.66], [9.167, 4.699, 3.355], [6.468, 5.088, 3.633], [5.512, 3.346, 6.39], [6.869, 4.747, 6.253], [1.088, 5.494, 3.345], [1.56, 8.435, 2.67], [2.774, 7.06, 4.497], [7.556, 7.587, 9.172], [3.737, 7.846, 6.249], [1.615, 8.764, 8.897], [2.661, 2.269, 2.493], [0.656, 8.943, 6.919], [7.968, 1.331, 7.003], [7.069, 5.893, 5.191], [8.786, 7.566, 4.204], [6.133, 1.152, 7.227], [0.554, 2.035, 3.218], [2.835, 9.77, 2.812], [4.827, 3.994, 10.063], [9.066, 2.659, 7.449], [3.617, 9.306, 7.733], [0.878, 4.893, 5.9], [9.466, 8.204, 1.358], [4.974, 4.194, 3.615], [8.439, 9.403, 9.842], [3.107, 4.495, 9.625], [6.937, 9.437, 8.911], [8.036, 0.678, 8.902], [7.949, 5.215, 2.254], [2.962, 4.854, 6.46]]}}, "structure_relaxed_by_dft": {"cubic_cell_side_angstrom": 10.114, "positions_angstrom": {"C": [[4.103, 4.237, 9.255], [8.845, 6.054, 9.734], [5.3, 1.688, 7.69], [6.434, 2.259, 9.885], [2.985, 5.911, 2.641], [2.527, 8.256, 9.184], [3.799, 6.686, 0.381], [2.906, 0.413, 4.746], [4.221, 1.308, 9.836], [4.882, 9.528, 3.404], [4.196, 1.418, 1.153], [8.015, 9.723, 8.95], [9.16, 3.621, 3.611], [9.793, 2.602, 9.615], [5.181, 1.145, 5.09], [0.555, 10.009, 3.911], [5.385, 1.566, 9.164], [6.251, 6.276, 10.023], [0.712, 1.479, 5.796], [6.208, 1.623, 4.6], [5.562, 8.475, 3.979], [10.013, 6.783, 9.606], [8.932, 1.727, 6.885], [2.1, 2.061, 0.299], [4.873, 7.82, 8.583], [10.069, 4.627, 1.112], [5.524, 1.27, 1.79], [7.415, 1.904, 4.042], [0.128, 2.917, 2.845], [1.445, 0.559, 4.808], [0.831, 2.635, 0.403], [5.273, 5.515, 1.949], [8.719, 9.122, 7.778], [6.35, 5.473, 1.024], [3.482, 9.93, 3.617], [2.458, 7.159, 10.06], [6.807, 3.694, 8.026], [7.697, 7.629, 4.3], [5.459, 5.202, 3.413], [2.916, 1.634, 9.252], [6.461, 2.256, 1.174], [7.267, 3.241, 1.916], [8.827, 4.743, 0.341], [7.198, 4.862, 7.29], [1.16, 6.536, 0.203], [0.692, 9.02, 2.894], [9.371, 1.994, 5.46], [7.311, 6.116, 7.746], [3.943, 0.93, 5.727], [7.589, 4.664, 1.384], [5.886, 0.122, 2.508], [0.55, 3.882, 5.7], [0.35, 3.317, 1.61], [4.312, 3.983, 7.971], [8.261, 8.167, 6.963], [7.506, 6.538, 9.18], [3.153, 4.024, 7.084], [3.964, 1.286, 7.075], [2.842, 1.775, 7.875], [3.408, 6.357, 3.94], [8.618, 9.767, 2.63], [7.352, 3.12, 9.127], [0.98, 5.548, 1.196], [4.772, 7.726, 6.228], [6.925, 8.467, 3.553], [5.009, 6.952, 9.709], [1.712, 5.557, 2.426], [2.336, 2.954, 7.091], [9.59, 8.87, 2.18], [8.717, 3.454, 9.635], [7.8, 2.966, 3.167], [5.509, 3.22, 7.437], [9.25, 0.313, 3.753], [7.031, 7.312, 6.861], [4.02, 6.001, 1.595], [10.106, 0.805, 6.965], [1.27, 2.836, 6.154], [9.371, 3.474, 5.099], [10.031, 9.642, 7.325], [5.411, 7.332, 4.967], [7.161, 9.573, 2.671], [5.595, 7.752, 7.299], [2.942, 1.899, 1.479], [4.713, 6.242, 4.213], [3.687, 8.581, 8.521], [8.634, 1.233, 4.499], [6.857, 6.96, 5.34]], "H": [[9.962, 7.67, 8.986], [9.751, 1.688, 9.041], [8.984, 7.846, 6.217], [8.555, 3.974, 5.629], [9.158, 4.683, 3.35], [6.519, 5.174, 3.648], [5.554, 3.359, 6.351], [6.945, 4.755, 6.243], [1.112, 5.38, 3.316], [1.558, 8.408, 2.691], [2.746, 7.022, 4.492], [7.576, 7.619, 9.162], [3.701, 7.861, 6.291], [1.637, 8.843, 8.984], [2.628, 2.206, 2.468], [0.677, 8.934, 6.996], [7.948, 1.283, 7.0], [6.984, 5.886, 5.243], [8.764, 7.484, 4.184], [6.105, 1.145, 7.185], [0.549, 2.001, 3.217], [2.831, 9.781, 2.764], [4.839, 4.087, 10.025], [9.023, 2.644, 7.451], [3.644, 9.382, 7.795], [0.777, 4.914, 5.957], [9.439, 8.123, 1.412], [5.051, 4.212, 3.668], [8.478, 9.4, 9.891], [3.114, 4.553, 9.561], [6.953, 9.468, 8.985], [8.086, 0.693, 8.959], [7.973, 5.205, 2.251], [3.025, 4.821, 6.354]]}}, "run_times": ["melt and quenches on learned NEPs in LAMMPS, and an anneal on PET-MAD-S 1.6, 6 runs (121 to 122 atoms): 5,834 to 12,672 s each on 4 vCPUs (AMD EPYC).", "r²SCAN+rVV10 relaxation in VASP, 6 runs (121 to 122 atoms): 311 to 1,664 s each on 16 vCPUs (AMD EPYC, Intel Xeon).", "r²SCAN response to a field in VASP (122 atoms): 3,336 s on 16 vCPUs (AMD EPYC).", "a step, with no result, 2 runs: 300 to 4,111 s each on 16 vCPUs (Intel Xeon).", "r²SCAN+rVV10 elastic constants in VASP, 6 runs (121 to 122 atoms): 596 to 1,223 s each on 16 vCPUs (AMD EPYC).", "HSE06 levels in VASP, 4 runs (121 to 122 atoms): 83 to 561 s each on 16 vCPUs (AMD EPYC, Intel Xeon).", "r²SCAN optical spectrum in VASP, 4 runs (121 to 122 atoms): 289 to 645 s each on 16 vCPUs (AMD EPYC, Intel Xeon).", "r²SCAN response to a field in VASP, with no result, 3 runs: 48 to 60 s each on 16 vCPUs (Intel Xeon)."]}